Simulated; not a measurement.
{"formula": "C10H10N4O8U", "space_group": "P-1", "property": "spin–orbit splittings at the band edges", "method": {"name": "r²SCAN with spin–orbit coupling", "program": "dft", "known_error": "In our tests on 11 semiconductors with no atom heavier than tellurium, r²SCAN's split-off energies were typically 5% under the measured ones (in Carrier and Wei, arXiv:cond-mat/0403409), while its gaps are usually too narrow, and its spin splittings have had only one test against measurement (Sakano et al., arXiv:1205.3005)."}, "notes": ["The bands, and so the gap, were made self-consistent with spin–orbit coupling, with no atom moved.", "The crystal has an inversion, which with time reversal keeps every level twofold, so no band's spins are split.", "Coordinates of k are in the reciprocal axes of the conventional cell.", "The remaining notes are on the crystal's structure and ground state.", "In a crystal of molecules, the gap in r²SCAN+rVV10 was typically 35 to 45% narrower than by G₀W₀ in our tests.", "With spin–orbit coupling a gap in r²SCAN+rVV10 is usually too narrow, so it needn't be nearer the real one than the gap without."], "caution": "The crystal's structure or ground state is in some doubt; see the notes after the results.", "values": {"r²SCAN_gap_without_the_coupling_eV": 2.33, "r²SCAN_gap_with_the_coupling_eV": 2.15, "valence_top_at": "near k = (0.48, −0.25, 0.25)", "conduction_bottom_at": "near k = (−0.17, 0.5, 0.17)", "valence_spin_splitting_meV": 0, "valence_spin_splitting_coefficient_α_eV_Å": 0, "conduction_spin_splitting_meV": 0, "conduction_spin_splitting_coefficient_α_eV_Å": 0}, "structure": {"cell": {"a": 7.812, "b": 7.732, "c": 11.814, "alpha": 84.42, "beta": 75.73, "gamma": 88.34}, "sites": [["U", "2i", 0.1197, 0.1972, 0.2456], ["C", "2i", 0.0154, 0.5627, 0.3672], ["C", "2i", 0.0959, 0.8155, 0.1001], ["C", "2i", 0.1639, 0.6812, 0.031], ["C", "2i", 0.2095, 0.5685, 0.3589], ["C", "2i", 0.2843, 0.6987, 0.4043], ["C", "2i", 0.3739, 0.8652, 0.118], ["C", "2i", 0.4384, 0.7267, 0.0527], ["C", "2i", 0.4451, 0.4247, 0.6586], ["C", "2i", 0.4803, 0.4432, 0.2973], ["C", "2i", 0.4932, 0.9807, 0.158], ["O", "2i", 0.0309, 0.5599, 0.6854], ["O", "2i", 0.0853, 0.3316, 0.5793], ["O", "2i", 0.0846, 0.0943, 0.3898], ["O", "2i", 0.1495, 0.2902, 0.0982], ["O", "2i", 0.1609, 0.905, 0.7479], ["O", "2i", 0.3186, 0.0464, 0.548], ["O", "2i", 0.3455, 0.0486, 0.8668], ["O", "2i", 0.4162, 0.1064, 0.2129], ["N", "2i", 0.202, 0.9082, 0.1433], ["N", "2i", 0.307, 0.4406, 0.3056], ["N", "2i", 0.3333, 0.6353, 0.0078], ["N", "2i", 0.4578, 0.7023, 0.3949], ["H", "2i", 0.0435, 0.1519, 0.8809], ["H", "2i", 0.077, 0.6111, -0.0066], ["H", "2i", 0.2029, 0.8009, 0.4474], ["H", "2i", 0.2269, 0.9606, 0.6665], ["H", "2i", 0.2296, 0.9418, 0.8026], ["H", "2i", 0.2286, 0.1266, 0.5306], ["H", "2i", 0.3043, 0.4231, 0.6654], ["H", "2i", 0.4124, 0.121, 0.5586], ["H", "2i", 0.4229, 0.3083, 0.965], ["H", "2i", 0.4406, 0.661, 0.7444]], "relaxed_in": "r²SCAN+rVV10", "starting_structure": "a measured one from the Crystallography Open Database"}, "ground_state": {"method": "r²SCAN+rVV10", "program": "dft", "energy_above_hull_meV_per_atom": 213, "magnetic_order": "none"}, "notes_on_the_results": {"notes": ["Without the coupling, neither edge is a threefold level that lies clear of the other bands, so no split-off energy is given.", "The remaining notes are on the crystal's structure and ground state.", "Its volume ends 6% smaller than in the measured structure from which it began. The calculation leaves out thermal and zero-point expansion.", "The ground state's band edges weren't searched for again with spin–orbit coupling, so its gap with that may be too wide."]}, "run_times": {"this_property": ["r²SCAN single point, 2 runs (66 atoms): 20 s (18 k-points) and 37 s (60 k-points) on 16 vCPUs (Intel Xeon).", "r²SCAN single point with band energies, 2 runs (66 atoms, 18 k-points): 38 s (bands at 61 k-points) and 52 s (bands at 96 k-points) on 16 vCPUs (Intel Xeon).", "r²SCAN+SOC single point with band energies (66 atoms, 18 k-points, with a search for the band edges over many further k-points): 75 s on 16 vCPUs (Intel Xeon).", "Together these used 59 vCPU-minutes."]}}